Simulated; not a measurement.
{"property": "adsorption energy", "adsorbate": "O", "adsorbate_name": "oxygen atom", "adsorbate_formula": "O", "surface": "bare Cu(110)", "series": ["Adsorption of O on bare Cu, changing the face"], "definition": "The energy of the slab with one adsorbate, less those of the relaxed clean slab and the free adsorbate, so that a negative one means binding. It has no zero-point, thermal or spin–orbit term.", "method": "Plane-wave PAW DFT, with a dipole correction and Gaussian smearing of 0.2 eV, extrapolated to none. r²SCAN+rVV10 relaxed the slabs at a cutoff of 570 eV with a shifted 2×2 mesh, and their energies are single points with a shifted 4×4 mesh. rev-vdW-DF2, vdW-DF2 and RPBE each relaxed the lowest structure and its references again, with no search of its own (so a looser form may be lower in it) and with the slab scaled to its own lattice, at 510 eV (570 for vdW-DF2). The free adsorbate is in a box, at Γ with 0.01 eV of smearing. The DFT code's cutoffs are the middle of a smooth edge, and its single points have its search for lower electronic states. The slab's runs have no spin, and that with the adsorbate was tested for a magnetic state.", "slab": "The slab was cut from the bulk crystal, with 6 atomic layers. The lowest 2 are held at the bulk's places. Its cell has 72 Cu, and one adsorbate on one side, which is 0.93 per nm².", "search": "The learned potential PET-MAD with D3 and another learned potential proposed poses from 128 starts and 8 further moves. DFT took a few steps in 6 trials, and went on to relax 3. The search didn't look for reactions with the surface or for sites beneath it, which may lie lower. Starts were put in contact, so a barrier may lie between the gas and a structure here.", "known_errors": "Against 21 measured energies of atoms, CH₃, CO and NO on late transition metals, most at a higher coverage than ours, r²SCAN+rVV10 failed our check. It missed them by 0.55 eV on average (23% of their mean), always binding too strongly, and changes between like cases by 0.14 eV (38%). The other methods' errors in the energies were 20% in rev-vdW-DF2, 8% in vdW-DF2 and 8% in RPBE. For CO and NO alone r²SCAN+rVV10's error was 51%, and it put CO on another site on 4 of 5 metals where it is measured on top. Against the RPA on its own structures, on Cu, Ru, Mo and TiN, r²SCAN+rVV10 bound molecules more strongly by 0.42 eV on average (44%, in 38 cases), and atoms and radicals by 0.45 eV (12%, in 17). rev-vdW-DF2 did so by 21% and 13%. In 70 random cases, two searches that were at least as thorough as this one differed by over 0.05 eV in five (by up to 1.2 eV, or about 50%), and in a sixth only one of them found a minimum with the molecule whole. So a lower structure is missed in a few per cent or more. In 25 cases, 1.3 to 2 times the area moved the energy by 0.02 eV on average (1%), and 0.19 at most. On ten metallic faces two more held layers moved CO's and O's energies by 0.06 eV on average (2%), and by 0.13 at most.", "adsorption_energy_eV": {"r²SCAN+rVV10": -4.68, "rev-vdW-DF2": -4.69, "vdW-DF2": -4.2, "RPBE": -4.06}, "the_same_from_half_of_O2_eV": {"r²SCAN+rVV10": -1.84, "rev-vdW-DF2": -1.61, "vdW-DF2": -1.5, "RPBE": -1.16}, "in_r²SCAN+rVV10": {"geometry": {"about": "A bond here is a distance within 0.4 Å of the sum of two covalent radii, or 0.3 Å with H.", "binding": "It is bonded to 5 Cu of the surface.", "bonds_to_the_surface": {"adsorbate O to surface Cu": {"ang": [2.01, 2.09, 2.09, 2.09, 2.1], "bond_index_ICOBI": [0.21, 0.18, 0.18, 0.18, 0.17]}}, "height_of_its_lowest_O_over_the_outermost_Cu_ang": 0.59, "largest_move_in_the_slab_but_for_H_ang": {"Cu": 0.26}, "shortest_distance_to_its_periodic_images_ang": 10.07}, "parts_of_the_energy_eV": {"straining_the_slab": 0.3, "joining_the_two_in_those_shapes": -4.98}, "rVV10's_term_within_the_whole_eV": -0.1, "bader_charges_e": {"net_on_the_adsorbate's_atoms": -1.1, "at_its_closest_bonds_before_and_after": {"surface Cu": [-0.01, 0.17]}}, "work_function_clean_and_covered_eV": [4.53, 4.6], "d_band_centre_of_the_clean_site_from_the_fermi_level_eV": {"Cu": -2.84}, "moments_muB": {"free_adsorbate": 2.0, "clean_slab": 0.0, "slab_with_the_adsorbate": 0.0, "of_which_on_the_adsorbate_by_hirshfeld": 0.0}, "vibrations": {"about": "Harmonic and unscaled. The slab is fixed but for atoms bonded to the adsorbate (unless 6.5 or more times as heavy as their partner), so some modes are partly the slab's. The zero-point change is with all of it fixed. The adsorbed list has only modes with over 12% of their kinetic energy on the adsorbate. Modes against the surface are rough, and those under 100 cm⁻¹ aren't listed.", "adsorbed_per_cm": [403], "change_of_zero_point_energy_on_adsorption_eV": 0.05}, "other_relaxed_structures": [{"binding": "It is bonded to 3 Cu of the surface, in a hollow with no atom of the next layer beneath it.", "closest_bonds": ["adsorbate O to surface Cu, 1.86 Å", "adsorbate O to surface Cu, 1.86 Å"], "energy_from_the_same_zero_eV": -4.68}, {"binding": "It is bonded to 4 Cu of the surface.", "closest_bonds": ["adsorbate O to surface Cu, 1.90 Å", "adsorbate O to surface Cu, 1.91 Å"], "energy_from_the_same_zero_eV": -4.58}], "structure": {"about": "In Å, from the slab's nearest atom, with z along the outward normal.", "cell_ang": [[10.07, 0.0, 0.0], [0.0, 10.681, 0.0], [0.0, 0.0, 23.0]], "adsorbate": ["O 0.00 0.00 2.01"], "nearest_atoms_of_the_slab": ["Cu 0.00 0.00 0.00", "Cu 1.27 1.58 1.46", "Cu 1.27 -1.57 1.46", "Cu -1.27 -1.57 1.46", "Cu -1.27 1.58 1.46", "Cu 2.58 0.00 0.14", "Cu -2.58 0.00 0.14", "Cu 1.27 1.81 -1.05", "Cu 1.27 -1.81 -1.05", "Cu -1.27 -1.81 -1.05", "Cu -1.27 1.81 -1.05", "Cu 0.00 -3.49 0.34", "Cu 0.00 3.49 0.34"]}}, "as_the_other_functionals_relaxed_it": {"rev-vdW-DF2": {"lattice_longer_by_percent": 1.3, "bond_from_its_O_to_Cu_ang": 2.03}, "vdW-DF2": {"lattice_longer_by_percent": 5.4, "bond_from_its_O_to_Cu_ang": 2.07}, "RPBE": {"lattice_longer_by_percent": 3.2, "bond_from_its_O_to_Cu_ang": 2.07}}, "orbital_levels_from_the_vacuum_eV": {"about": "An empty level within 1.2 eV of the vacuum is left out.", "r²SCAN+rVV10": {"free_adsorbate": {"highest_filled": -7.89, "lowest_empty": -5.43}}}, "runs_below": "They are those on the slab with its adsorbate, and any that ran out of memory. The references' had like inputs, and are left out with their warnings. The first steps were stopped after six on purpose, which the DFT code can call a failure.", "run_times": ["relaxations with a learned potential, and not DFT (73 atoms): 15 s on one shared H100.", "search for poses with the learned potential PET-MAD-S 1.6.0 and D3 (73 atoms): 324 s on 16 vCPUs (Intel Xeon).", "r²SCAN+rVV10 first steps from several poses in the DFT code, 2 runs (73 atoms): 256 to 410 s each on 8 vCPUs (AMD EPYC).", "r²SCAN+rVV10 forces at displaced structures, for vibrations, in the DFT code, 2 runs (73 atoms): 1,195 to 2,508 s each on 8 vCPUs (AMD EPYC, Intel Xeon).", "r²SCAN+rVV10 single point, 2 runs (73 atoms): 429 to 477 s each on 32 vCPUs (AMD EPYC).", "r²SCAN+rVV10 single point, 2 runs (73 atoms): 179 to 229 s each on 16 vCPUs (AMD EPYC, Intel Xeon).", "rev-vdW-DF2 relaxation (73 atoms): 97 s on 8 vCPUs (AMD EPYC).", "rev-vdW-DF2 single point (73 atoms): 252 s on 16 vCPUs (Intel Xeon).", "vdW-DF2 relaxation (73 atoms): 143 s on 8 vCPUs (Intel Xeon).", "vdW-DF2 single point (73 atoms): 68 s on 16 vCPUs (AMD EPYC).", "RPBE relaxation (73 atoms): 82 s on 8 vCPUs (Intel Xeon).", "RPBE single point (73 atoms): 65 s on 16 vCPUs (AMD EPYC)."]}